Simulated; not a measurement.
{"formula": "Pd2Zn3Al", "space_group": "C2/c", "property": "optical response and colour of a metal", "method": {"name": "r²SCAN", "program": "dft", "known_error": "In our tests on 21 metals, its reflectance near 633 nm missed the measured one by 4 percentage points in the median, but by 19 to 28 in copper, TiN and AuAl₂, and in an earlier test by 38 in VN."}, "notes": ["The spectrum is that of independent particles, without local fields or spin–orbit coupling. The free electrons' damping isn't calculated, but taken as 0.1 eV. The transitions between bands are smeared by 0.1 eV, and their lifetimes, which would smooth peaks and dips, are left out.", "A reflectance is a flat surface's at normal incidence, and the colour is that of its mirror reflection in daylight. They and ε are means over polarisations. The film is free-standing and has that mean ε, and the sunlight is AM1.5G. The sphere is far smaller than the wavelength, and a value for a range is a mean over photon energy.", "The lowest plasmon is taken as the first energy at which ε₁ rises through zero with an ε₂ under 2, or under 5 if that zero is sharp. The strongest peak of energy loss can lie far higher. Over 8 eV ε₁ often grazes zero, so the plasmon can be many eV wide, and another zero could have counted. Its energy hasn't been tested against measurement."], "structure": {"cell": {"a": 5.27, "b": 8.086, "c": 8.278, "beta": 107.46}, "sites": [["Pd", "8f", 0.1738, 0.1248, 0.1004], ["Zn", "4e", 0, 0.3757, 0.25], ["Zn", "8f", 0.161, 0.3756, 0.5724], ["Al", "4e", 0, 0.8746, 0.25]], "relaxed_in": "r²SCAN", "starting_structure": "a calculated one from the Alexandria database"}, "values": {"unscreened_plasma_energy_of_free_electrons_eV": 6.37, "least_unscreened_plasma_energy_over_polarisations_eV": 4.92, "polarisation_of_plasmon_and_onset": "in the direction in which the crystal conducts best", "lowest_plasmon_eV": 15.55, "interband_onset_eV": null, "reflectance_percent": {"450 nm": 51, "550 nm": 56, "633 nm": 63, "650 nm": 65}, "permittivity_at_633_nm": {"ε1": -8.0, "ε2": 14}, "interband_ε2": {"0.5 eV": 61, "0.75 eV": 34, "1 eV": 24, "1.25 eV": 28, "1.5 eV": 20, "2 eV": 13, "3 eV": 12, "5 eV": 7.0}, "plasmonic_quality_−ε1/ε2_at_633_nm": 0.58, "colour_CIELAB": {"L*": 80, "a*": 2, "b*": 5, "C*": 6}, "sunlight_absorbed_by_an_opaque_piece_percent": 33, "daylight_through_a_10_nm_film_percent": 30, "width_of_hyperbolic_range_eV": 0.0, "absorption_of_a_small_sphere_in_water_um2_per_um3": {"400 to 700 nm": 20, "700 to 1350 nm": 3.9}, "mean_interband_ε2_from_800_to_2500_nm": 31}, "ground_state": {"method": "r²SCAN", "program": "dft", "energy_above_hull_meV_per_atom": 58, "magnetic_order": "none"}, "notes_on_the_results": {"notes": ["The free electrons' plasma energy is 6.37 eV (7.1 nearly perpendicular to the ab plane, 6.9 at 4° from a and 4.9 along b). The plasmon is given for light polarised in the direction in which the crystal conducts best. With the transitions between bands, the lowest plasmon lies at 15.55 eV, where that polarisation's ε₁ rises through zero and ε₂, with the free electrons' part, is 1.1.", "For light polarised in the direction in which the crystal conducts best, the ε₂ of the transitions between bands is already over 1 at 0.3 eV, the lowest energy that is looked at, so no onset is given. A clear window, in which it stays under 1 just above the plasmon, is looked for only where the plasmon lies under 5 eV.", "At 633 nm, depending on the polarisation, the reflectance runs from 62 to 64%, a contrast of 2 points.", "The absorption of a small sphere of it in water has no strong, clear peak between 0.5 and 5 eV, but rises to 76 μm² per μm³ by 5 eV. The sphere's plasmon needs ε₁ near −3.5 and a small ε₂.", "From 1.01 eV to 1.29 eV, ε₁ is negative for one polarisation and positive for another. But to count as hyperbolic it has to be larger in size than ε₂ in both, and no such range is 0.05 eV wide. Within that stretch it comes nearest at 1.16 eV, where ε is −34 + 23i nearly perpendicular to the ab plane and 7.7 + 36i along b."]}, "run_times": {"this_property": ["r²SCAN single point with independent-particle optics (12 atoms, 384 k-points, 192-point k-mesh for the optics, 151 bands, k·p interpolation between the k-points): 70 s on 16 vCPUs (AMD EPYC)."]}}